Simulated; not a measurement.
{"formula": "C20H11N3", "space_group": "P-1", "property": "band gap", "method": {"name": "HSE06, without phonons or spin–orbit coupling, but for the values that name the coupling", "program": "dft", "known_error": ""}, "notes": ["HSE06's band edges were sought on its k-mesh, at points where the ground state's bands lie at or near their edges, and where its own levels pointed to a narrower gap. So a place that symmetry doesn't fix is usually taken from those bands, and is only rough.", "Coordinates of k are in the reciprocal axes of the conventional cell."], "values": {"band_gap_eV": 1.96, "gap_type": "indirect", "valence_top_at": "zone-boundary point k = (0, 0.5, 0)", "conduction_bottom_at": "near k = (0.5, 0.33, 0.67)", "least_direct_gap_eV": 2.03, "least_direct_gap_at": "near k = (0.29, −0.4, 0.28)", "band_gap_with_spin_orbit_eV": 1.96}, "structure": {"cell": {"a": 7.316, "b": 9.207, "c": 10.521, "alpha": 75.9, "beta": 74.78, "gamma": 81.16}, "sites": [["C", "2i", 0.1066, 0.4385, 0.1857], ["C", "2i", 0.1583, 0.6225, 0.2945], ["C", "2i", 0.1693, 0.7592, 0.4591], ["C", "2i", 0.1862, 0.5728, 0.1769], ["C", "2i", 0.1905, 0.0816, 0.8369], ["C", "2i", 0.1976, 0.1673, 0.9258], ["C", "2i", 0.2087, 0.7531, 0.3217], ["C", "2i", 0.2106, 0.8847, 0.4917], ["C", "2i", 0.243, 0.0581, 0.5983], ["C", "2i", 0.2437, 0.1386, 0.6969], ["C", "2i", 0.259, 0.3122, 0.8774], ["C", "2i", 0.2868, 0.0075, 0.3904], ["C", "2i", 0.2869, 0.641, 0.0467], ["C", "2i", 0.2883, 0.8747, 0.2205], ["C", "2i", 0.3034, 0.287, 0.6471], ["C", "2i", 0.3051, 0.118, 0.4589], ["C", "2i", 0.3097, 0.3709, 0.7412], ["C", "2i", 0.3259, 1.0006, 0.2541], ["C", "2i", 0.3585, 0.347, 0.5057], ["C", "2i", 0.3638, 0.2643, 0.4128], ["H", "2i", 0.0836, 0.5472, 0.3827], ["H", "2i", 0.1074, 0.6671, 0.5364], ["H", "2i", 0.1261, 0.8502, 0.7038], ["H", "2i", 0.1472, 0.9684, 0.8747], ["H", "2i", 0.1571, 0.1236, 0.0335], ["H", "2i", 0.2663, 0.3781, 0.9478], ["H", "2i", 0.3188, 0.8688, 0.1155], ["H", "2i", 0.354, 0.484, 0.7049], ["H", "2i", 0.3863, 0.0933, 0.1766], ["H", "2i", 0.3985, 0.461, 0.473], ["H", "2i", 0.4129, 0.3086, 0.3056], ["N", "2i", 0.0383, 0.3292, 0.1969], ["N", "2i", 0.1878, 0.9177, 0.6161], ["N", "2i", 0.3705, 0.6905, 0.9386]], "relaxed_in": "r²SCAN+rVV10", "starting_structure": "a measured one from the Crystallography Open Database"}, "ground_state": {"method": "r²SCAN+rVV10", "program": "dft", "energy_above_hull_meV_per_atom": 233, "band_gap_eV": 1.43, "magnetic_order": "none"}, "notes_on_the_results": {"notes": ["Spin–orbit coupling doesn't change the gap in r²SCAN on this structure, and so is taken not to change HSE06's."]}, "run_times": {"this_property": ["HSE06 single point with band energies (68 atoms, 18 k-points, bands at 8 k-points): 96 s on 32 vCPUs (Intel Xeon).", "r²SCAN single point, 2 runs (68 atoms): 7 s (18 k-points) and 36 s (72 k-points) on 16 vCPUs.", "r²SCAN single point with band energies, 3 runs (68 atoms, 18 k-points): from 18 s (bands at 59 k-points) to 53 s (bands at 96 k-points) on 16 vCPUs (Intel Xeon), summing to 99 s.", "r²SCAN+SOC single point with band energies (68 atoms, 18 k-points, with a search for the band edges over many further k-points): 60 s on 16 vCPUs (Intel Xeon).", "Together these used 1.8 vCPU-hours.", "Of these, the runs added for a study of the band edges with spin–orbit coupling (methods run: r²SCAN, r²SCAN+SOC) used 54 vCPU-minutes.", "A calculation may also rest on runs that weren't added for it."]}}